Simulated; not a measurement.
{"formula": "Mo3S3I", "space_group": "R-3", "property": "surface energy and work function", "of": {"face": "(0 1 -1 2)", "termination": "I (out of MoI), with S at 0.70 Å, Mo (out of MoI) at 1.28 Å and Mo at 1.92 Å beneath it as cut"}, "method": {"name": "r²SCAN on a slab", "program": "dft", "known_error": "In our r²SCAN tests on four faces of Fe and Ni, work functions were 0.25 to 1.0 eV too low, and Fe's mean surface energy matched measurement; other magnets' are untested."}, "notes": ["The slab was started in the crystal's magnetic order, and no other was tried at the face.", "The surface stress is rough: in our test on one face of a metal, it went from 0.8 to 1.9 N/m with the mesh and the thickness.", "The cut isn't flat, but goes round some atoms.", "The cut breaks 6.1 Mo–S (2.56 Å) bonds per nm², for the two new faces together.", "The slab is bare and stoichiometric. A learned potential (PET-OMat) chose its cut and starting positions, from which r²SCAN relaxed it. A reconstruction may have been missed, and no other thickness was tried.", "The values leave out spin–orbit coupling."], "caution": "Some of these results are doubtful; see the notes after them.", "values": {"surface_energy_J_per_m2": 0.4, "work_function_eV": 4.85, "tensile_surface_stress_averaged_over_directions_N_per_m": -0.1, "outer_atoms_move_out_from_slab_middle_A": {"I": 0.08}}, "structure": {"cell": {"a": 9.816, "c": 10.514}, "sites": [["Mo", "18f", 0.0107, 0.1652, 0.3975], ["S", "18f", 0.0341, 0.392, 0.2616], ["I", "6c", 0, 0, 0.1775]], "relaxed_in": "r²SCAN", "starting_structure": "a calculated one from the Materials Cloud three-dimensional crystals database, as copied in the data set Massive Atomic Diversity", "slab": {"atoms": 42, "thickness_A": 13.4, "surface_cell": {"a": 6.66, "b": 9.82, "gamma": 90.0}}}, "ground_state": {"method": "r²SCAN", "program": "dft", "energy_above_hull_meV_per_atom": 14, "magnetic_order": "ferromagnetic", "kind_of_order_is_decided_in_this_method": false}, "notes_on_the_results": {"notes": ["The atoms of so soft a crystal can stay where the learned potential left them, with forces under the limit, so the outer atoms' moves are unsure.", "The remaining notes are on the crystal's structure and ground state.", "The magnetic order is undecided, since the lowest states are too close to rank with confidence. DFT often gives a metal weak moments that the real one lacks, so this one's may not be real."]}, "run_times": {"this_property": ["The learned potential PET-OMat, first guess at the structure, which DFT may not use (14 atoms): 7 s on 4 vCPUs (AMD EPYC).", "The learned potential PET-OMat, screening and relaxations of candidate slabs, 3 runs (at most 96 atoms): from 83 s (1 face) to 5.7 min (15 faces) on 16 vCPUs, summing to 9.3 min.", "r²SCAN relaxation in a fixed cell, 5 runs (spin-polarised, cell with vacuum): from 8.4 min (42 atoms, 24 k-points, 12 steps) to 27 min (42 atoms, 24 k-points, 17 steps) on 16 vCPUs (Intel Xeon), summing to 77 min.", "r²SCAN single point, 11 runs: from 29 s (28 atoms, 81 k-points, cell with vacuum) to 4.9 min (14 atoms, 810 k-points, spin-polarised) on 16 vCPUs, summing to 24 min.", "Together these used 30 vCPU-hours.", "These runs were for 3 cuts of its faces together."]}}